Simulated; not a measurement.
{"formula": "K2LaNpTe4", "space_group": "P2/m", "property": "relaxed structure and formation energy", "method": {"name": "r²SCAN+rVV10", "program": "dft", "known_error": "On compounds of Pa to Cm in our tests, with or without rVV10, it missed over 50 measured formation enthalpies by 0.07 to 0.08 eV per atom and 147 volumes by 2.2% on average."}, "notes": ["A learned potential took the relaxation's first steps, and DFT finished it. No distortion of lower symmetry was looked for, except any that an order of spins or orbitals brings, so the crystal may be unstable against one.", "In our tests the cohesive energies of Th to Cm missed by up to 1 eV per atom.", "A label such as K1 counts that element's sites, in the structure's order.", "The formation energy is relative to bcc K, double hcp La, α-Np and trigonal Te.", "A partly filled 5f shell has several states in r²SCAN, and a calculation can end in one that is up to 0.1 eV per atom above the lowest, with another gap and another ranking of the magnetic orders.", "The moments on neptunium are the spins alone, without the orbital moment, which opposes the spin and is usually as large or larger. The real moments on neptunium, and their order, may be quite different, or they may vanish.", "Neptunium has no stable isotope, so this crystal is radioactive.", "With moments on an open 5f shell, the gap in r²SCAN+rVV10 was typically one to two thirds of HSE06's in our tests, both without spin–orbit coupling, which may narrow them.", "r²SCAN+rVV10 can choose the wrong magnetic order, or give one to a crystal that really has none."], "caution": "Some of these results are doubtful; see the notes after them.", "structure": {"cell": {"a": 8.029, "b": 4.637, "c": 8.513, "beta": 108.33}, "sites": [["K", "1a", 0, 0, 0], ["K", "1e", 0.5, 0.5, 0], ["La", "1f", 0, 0.5, 0.5], ["Np", "1g", 0.5, 0, 0.5], ["Te", "2m", 0.2444, 0, 0.72], ["Te", "2n", 0.2654, 0.5, 0.2826]], "relaxed_in": "r²SCAN+rVV10", "before_relaxation": {"source": "a calculated one from the Alexandria database", "space_group": "P2/m", "cell": {"a": 8.058, "b": 4.651, "c": 8.638, "beta": 108.2}, "sites": [["K", "1a", 0, 0, 0], ["K", "1e", 0.5, 0.5, 0], ["La", "1f", 0, 0.5, 0.5], ["Np", "1g", 0.5, 0, 0.5], ["Te", "2m", 0.2443, 0, 0.7156], ["Te", "2n", 0.2701, 0.5, 0.2893]]}}, "values": {"formation_energy_eV_per_atom": -1.589, "cohesive_energy_eV_per_atom": 4.21, "band_gap_eV": 0.96, "gap_is_direct": false, "least_direct_gap_eV": 0.99, "density_g_per_cm3": 5.32, "volume_Å3_per_atom": 37.61, "magnetic_order": "ferromagnetic", "kind_of_order_is_decided_in_this_method": false, "net_moment_μB_per_formula_unit": 4.0, "dimensions_of_bonding": 3, "is_polar": false, "nearest_neighbours_Å": {"Np–Te": 3.18, "La–Te": 3.23, "K–Te": 3.49}, "neighbours": {"K1": "6 Te at 3.53 Å [KTe₆ octahedron, angles 82 to 98°]", "K2": "6 Te at 3.49 Å [KTe₆ octahedron, angles 82 to 98°]", "La": "6 Te at 3.23 Å [LaTe₆ octahedron, angles 87 to 93°]", "Np": "6 Te (2 at 3.18 and 4 at 3.19 Å) [NpTe₆ octahedron, angles 87 to 93°]", "Te1": "1 Np at 3.18 Å, 2 La at 3.23 Å and 3 K (2 at 3.49 and 1 at 3.53 Å)", "Te2": "2 Np at 3.19 Å, 1 La at 3.23 Å and 3 K (1 at 3.49 and 2 at 3.53 Å)"}}, "notes_on_the_results": {"notes": ["Another state ties with parallel spins, which are shown by convention.", "Through its 6 Te, La shares edges with 2 La and 4 Np. Through its 6 Te, Np shares edges with 4 La and 2 Np. That count leaves out K.", "No energy above the hull was calculated in this method.", "The magnetic order is undecided, since the lowest states are too close to rank with confidence.", "The gap depends on the order: in r²SCAN+rVV10 and on the same k-points, another state, with opposed spins and no net moment, has a gap that is 0.18 eV wider.", "The band gap is indirect, from Γ to the zone-boundary point k = (0.5, 0.5, −0.5). Both edges of the gap belong to the majority spin. The least direct gap within one spin lies at Γ. Spin–orbit coupling, which is left out, splits the 5f bands of neptunium, and may change the band gap markedly. Here k is in the reciprocal axes of the conventional cell.", "The f electrons can settle in several states here, and a plain start needn't reach the lowest. So after a first relaxation and search of the magnetic orders, the DFT code searched for it, on coarse settings and with no symmetry imposed. The r²SCAN+rVV10 structure and order were then found again, starting from that search's orbitals, which have less symmetry than the structure that is given, as the final ones may. A lower state may still exist, as in a larger cell. Each search of the orbitals was also tried with a negligible U, of 10⁻⁶ eV, which can change where it ends. The crystal isn't compared with competing phases, since their orbitals weren't searched in that way. The ground state wasn't run with spin–orbit coupling."]}, "run_times": {"relaxation_and_ground_state": ["The learned potential PET-OMat, first guess at the structure, which DFT may not use (8 atoms): 7 s on 4 vCPUs (Intel Xeon).", "r²SCAN+rVV10 single point, 29 runs (spin-polarised): from 54 s (8 atoms, 72 k-points, light settings) to 25 min (32 atoms, 20 k-points, light settings) on 4 vCPUs (Intel Xeon), summing to 1.9 h.", "r²SCAN+rVV10 single point, 12 runs (spin-polarised): from 14 s (16 atoms, 40 k-points, light settings) to 4.2 min (16 atoms, 72 k-points) on 16 vCPUs, summing to 12 min.", "r²SCAN+rVV10 relaxation, 8 runs (spin-polarised): from 2.7 min to 14 min (both of those: 16 atoms, 64 k-points, 2 steps) on 16 vCPUs, summing to 51 min.", "r²SCAN+rVV10 relaxation (16 atoms, 72 k-points, spin-polarised, 2 steps): 1.7 min on 32 vCPUs (AMD EPYC).", "r²SCAN+rVV10 relaxation (8 atoms, 60 k-points, spin-polarised, 7 steps): 17 min on 4 vCPUs (Intel Xeon).", "r²SCAN+rVV10 relaxation, with its SCF unconverged (8 atoms, 128 k-points, spin-polarised): 3.5 min on 16 vCPUs (Intel Xeon).", "r²SCAN+rVV10 search for the lowest filling of the orbitals, 6 runs (spin-polarised, light settings): from 34 s (8 atoms, 12 k-points) to 8.8 min (16 atoms, 6 k-points) on 4 vCPUs (Intel Xeon), summing to 18 min.", "r²SCAN+rVV10 single point with band energies (8 atoms, 128 k-points, bands at 259 k-points, spin-polarised): 2.2 min on 16 vCPUs (Intel Xeon).", "r²SCAN+rVV10 single point with band energies (8 atoms, 128 k-points, bands at 29 k-points, spin-polarised): 5.8 min on 4 vCPUs (Intel Xeon).", "Together these used 29 vCPU-hours."]}}